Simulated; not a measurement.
{"formula": "Zn2Sc2O5", "space_group": "R3m", "property": "Raman spectrum", "method": {"name": "harmonic modes at Γ, from force constants, Born charges and Raman tensors by perturbation theory in r²SCAN, with Placzek's formula for a powder's areas at 532 nm and 300 K, off resonance", "program": "The DFT code, with our own scripts for the modes, their symmetries and their areas", "known_error": "In our tests on 40 insulators, half of 110 measured Raman lines were met within 1.4%, and nine in ten within 7%; the line of largest area was the one that is measured strongest in 8 of 10 crystals (whose spectra we took from memory), and no efficiency was set against a measured one."}, "notes": ["Strongest means of largest area. Widths aren't calculated, and a narrow line may stand taller.", "Only a few kinds of bond are examined in naming a mode's motion, so it may also stretch others.", "Stability away from Γ wasn't calculated.", "The remaining notes are on the crystal's structure and ground state.", "The gap in r²SCAN is typically 20 to 30% too narrow, by our tests."], "caution": "Some of these results are doubtful; see the notes after them.", "values": {"lines_allowed_by_symmetry": 16, "strongest_line_cm-1": 377, "strongest_line_percent_of_area": 25, "strongest_line_efficiency_1e-9_per_cm_per_sr": 43, "total_efficiency_1e-9_per_cm_per_sr": 170, "lines": [{"frequency_cm-1": 77, "symmetry": "E", "area_percent_of_strongest": 13, "kinetic_energy_and_motion": "Sc 59%, O 27%"}, {"frequency_cm-1": 82, "symmetry": "E", "area_percent_of_strongest": 15, "kinetic_energy_and_motion": "Zn 84%"}, {"frequency_cm-1": 123, "symmetry": "E", "area_percent_of_strongest": 12, "kinetic_energy_and_motion": "Sc 50%, Zn 32%, O 18%"}, {"frequency_cm-1": 171, "symmetry": "A1", "area_percent_of_strongest": "<1", "kinetic_energy_and_motion": "O 53%, Sc 34%"}, {"frequency_cm-1": 194, "symmetry": "A1", "area_percent_of_strongest": 14, "kinetic_energy_and_motion": "Zn 90%"}, {"frequency_cm-1": 260, "symmetry": "E", "area_percent_of_strongest": 2, "kinetic_energy_and_motion": "O 66%, Sc 33%; stretches Sc–O"}, {"frequency_cm-1": 286, "symmetry": "A1", "area_percent_of_strongest": "<1", "kinetic_energy_and_motion": "Sc 46%, O 28%, Zn 26%"}, {"frequency_cm-1": 330, "symmetry": "A1", "area_percent_of_strongest": 1, "kinetic_energy_and_motion": "Sc 66%, O 22%"}, {"frequency_cm-1": 349, "symmetry": "E", "area_percent_of_strongest": 51, "kinetic_energy_and_motion": "O 89%; stretches Zn–O"}, {"frequency_cm-1": 359, "symmetry": "E", "area_percent_of_strongest": 69, "kinetic_energy_and_motion": "O 90%; stretches Zn–O"}, {"frequency_cm-1": 377, "symmetry": "E", "area_percent_of_strongest": 100, "kinetic_energy_and_motion": "O 95%; stretches Zn–O and Sc–O"}, {"frequency_cm-1": 407, "symmetry": "A1", "area_percent_of_strongest": "<1", "kinetic_energy_and_motion": "O 92%; stretches Sc–O"}, {"frequency_cm-1": 540, "symmetry": "A1", "area_percent_of_strongest": 16, "kinetic_energy_and_motion": "O 96%; stretches Sc–O"}, {"frequency_cm-1": 633, "symmetry": "A1", "area_percent_of_strongest": 3, "kinetic_energy_and_motion": "O 78%, Sc 21%; stretches Sc–O and Zn–O"}, {"frequency_cm-1": 642, "symmetry": "A1", "area_percent_of_strongest": "<1", "kinetic_energy_and_motion": "O 94%; stretches Zn–O"}, {"frequency_cm-1": 690, "symmetry": "E", "area_percent_of_strongest": 98, "kinetic_energy_and_motion": "O 76%, Sc 24%; stretches Sc–O"}], "optical_modes_by_where_symmetry_allows_them": {"Raman and infrared": "8A1 + 8E"}, "mean_electronic_permittivity": 4.1}, "structure": {"cell": {"a": 3.341, "c": 34.065}, "sites": [["Zn", "3a", 0, 0, 0], ["Zn", "3a", 0, 0, 0.1607], ["Sc", "3a", 0, 0, 0.4138], ["Sc", "3a", 0, 0, 0.5801], ["O", "3a", 0, 0, 0.0808], ["O", "3a", 0, 0, 0.2181], ["O", "3a", 0, 0, 0.3516], ["O", "3a", 0, 0, 0.4765], ["O", "3a", 0, 0, 0.9427]], "relaxed_in": "r²SCAN", "starting_structure": "a calculated one from the Alexandria database"}, "ground_state": {"method": "r²SCAN", "program": "dft", "energy_above_hull_meV_per_atom": 106, "magnetic_order": "none"}, "notes_on_the_results": {"notes": ["The line at 690 cm⁻¹ is 98% as strong as the strongest, so a small error could make them change places.", "For the three strongest lines, the sites with at least 15% of the kinetic energy are: O2 (32%), O4 (30%) and O5 (25%) in the E line at 377 cm⁻¹; O1 (75%) and Sc1 (24%) in the E line at 690 cm⁻¹; O4 (55%) and O5 (17%) in the E line at 359 cm⁻¹. An element's sites are numbered in the structure's order.", "Polar modes are given at their transverse frequencies, with only the Raman area that is scattered within about 15 cm⁻¹ of those. Their longitudinal and oblique waves scatter at other frequencies, up to 779 cm⁻¹, and are left out of the lines, the total and the shares."]}, "run_times": {"this_property": ["r²SCAN DFPT Γ-point phonons, permittivity and Born charges with their ground state (9 atoms, 100 k-points, further k-points of its own for the field's response): 31 s on 4 vCPUs (Intel Xeon 6975P-C).", "r²SCAN DFPT Raman tensors and χ⁽²⁾ with their ground state (9 atoms, 5×5×5 k-mesh, 8×8×8 k-mesh for the density and further k-points of its own for the field's response): 50 s on 16 vCPUs (AMD EPYC).", "Together these used 15 vCPU-minutes."]}}